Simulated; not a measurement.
{"material": "A free film of wurtzite (P6₃mc) ZnO with (10-10) faces, 5 layers of cations thick, at its crystal's own lattice, bare", "series": ["A free film of wurtzite (P6₃mc) ZnO with (10-10) faces, at its crystal's own lattice, bare. What changes is the thickness.", "A free film of a compound in the phase wurtzite (P6₃mc) with (10-10) faces, 5 layers of cations thick, at its crystal's own lattice, bare. What changes is the compound."], "method": "Plane-wave PAW DFT in VASP 6.6.1, with static nuclei and a 600 eV cutoff, on a neutral periodic film of Zn10O10 with 14 Å of vacuum and a dipole correction. It was cut from the crystal's r²SCAN+rVV10 structure (indexed on a cell of 3.231, 3.231 and 5.200 Å at 90.0°, 90.0° and 120.0°), with a face of 3.231 × 5.200 Å at 90.0°. Energies are on a 3×3 k-mesh that is shifted off Γ. Levels are on a 6×4 one with Γ, which can miss a band's edge, and so are HSE06's energies, as differences from r²SCAN+rVV10's. One-shot HSE06 is HSE06's energy and levels on r²SCAN+rVV10's orbitals, without self-consistency. There is no vibrational energy, substrate or electrode. The learned potential PET-MAD, with an electrostatic term of ours, relaxed 212 arrangements of a face on 2 cuts of the crystal, with the inside held, and then 25 whole films. With its steps, r²SCAN+rVV10 relaxed 2 structures, and this is the lowest that keeps the phase. The others ended +0.07 eV from it. No larger cell was searched, and no other phase unless the film fell into it. Every atom was free, with no symmetry. The other functionals' values are single points on that structure and on its crystal's. By our own marks, a film keeps its phase if at most a twentieth of its middle layers' bonds break, as few are new, and as vectors they lie within 0.28 Å of the crystal's on average. A bond that moves by over 1.2 Å counts as broken.", "known_errors": ["r²SCAN+rVV10's bare surface energies, as means over Wulff shapes, against 17 measured on oxides, nearly all by calorimetry on powders: 28% off on average (our mark is 25%), and 7 are too large in size; the changes between them are 79% off (mark 50%), and 37 of 49 go the right way. This missed our marks. The measurements disagree too: monoclinic ZrO2 has 3.45 J/m² by its heat of solution (Radha et al., 2009), and 1.93 by that of adsorbing water (Drazin and Castro, 2015).", "r²SCAN+rVV10's shifts of the outer atoms, against 18 from diffraction on TiO2, Al2O3, MgO and ZnO: 64% off on average (our mark is 40%), and 12 are too large in size; 16 of 18 have the right sign. This missed our marks.", "The crystals' ionisation energies in HSE06, one-shot or self-consistent, against 9 from photoemission on oxides and GaN: 7% off on average (our mark is 10%), and 3 are too large in size; the changes between them are 71% off (mark 50%), and 24 of 27 go the right way. This missed our marks.", "A search with twice the effort, from another seed, found a lower form, by over 0.02 J/m², in 0 of 40 bare films that keep their phase. The largest gain was 0.00 J/m², or 0% of their mean surface energy.", "The records give the forms so found, but a film with no such start may have missed as much.", "In PBEsol, Quantum ESPRESSO's energies for each area differ from VASP's by 1.1% on average, in 82 of our bare films.", "On average over the 27 of our bare ZnO films that had both, one-shot HSE06 differs from self-consistent HSE06 by 0.4% in the energy for each area, +0.32 eV (+5.0%) in the ionisation energy and +0.09 eV (+3.4%) in the gap."], "thickness_at_the_crystal's_density_nm": 1.4, "r²SCAN+rVV10_phase": "Of the 16 bonds that its middle has as cut, it has broken 0, and it has made 0 new. As vectors they lie 0.04 Å from the crystal's. The coordination there is 4.0. So it keeps its phase.", "energies": {"about": "The film's energy over that of its crystal, for the area of its two faces, so it's their mean.", "surface_energy_J_per_m2": {"r²SCAN+rVV10": 1.292, "r²SCAN": 1.118, "PBEsol": 1.0, "LDA": 1.133, "one-shot HSE06": 1.011, "spread_as_percent_of_the_main_value": 23}, "the_compound's_usual_phase": "wurtzite (P6₃mc)", "the_film's_energy_over_that_phase's_crystal_meV_per_cation": {"r²SCAN+rVV10": 271.0, "r²SCAN": 234.4, "PBEsol": 209.7, "LDA": 237.5, "one-shot HSE06": 211.9}}, "r²SCAN+rVV10_stress": {"about": "The film's stress beyond its crystal's, as the mean of its two faces. It's positive where a face would shrink, and x is along the cell's first axis.", "surface_stress_N_per_m": {"xx": -1.55, "yy": -1.23, "xy": 0.0}}, "r²SCAN+rVV10_polarisation": {"cations'_mean_shift_against_the_anions_along_x_y_and_the_normal_A": {"in_the_crystal": [0.0, 0.624, 0.0], "in_the_film's_middle": [0.0, 0.629, 0.0]}, "about_that_shift": "The film's is the crystal's, plus the mean change in each middle cation's offset from the centre of the 5 anions that are its nearest in the unstrained crystal.", "that_shift_in_the_middle_along_the_crystal's_as_percent_of_it": 101}, "levels_eV": {"the_top's_vacuum_over_the_bottom's": {"r²SCAN+rVV10": -0.01, "r²SCAN": -0.01, "PBEsol": -0.01, "LDA": -0.01}, "about_the_edges": "Against the vacuum beside each face. The film's own edges are its last filled and first empty levels, wherever in the film they lie. The crystal's edges are those of the bulk, placed by the mean potential at the middle layers' cations, so they leave out surface states and confinement.", "the_film's_own_edges": {"r²SCAN+rVV10": {"top": {"ionisation_energy": 5.91, "electron_affinity": 4.75}, "bottom": {"ionisation_energy": 5.92, "electron_affinity": 4.76}, "gap": 1.16}, "one-shot HSE06": {"top": {"ionisation_energy": 7.0, "electron_affinity": 4.49}, "bottom": {"ionisation_energy": 7.01, "electron_affinity": 4.5}, "gap": 2.51}}, "the_crystal's_edges": {"r²SCAN+rVV10": {"top": {"ionisation_energy": 6.26, "electron_affinity": 5.07}, "bottom": {"ionisation_energy": 6.27, "electron_affinity": 5.09}, "gap": 1.19}, "one-shot HSE06": {"top": {"ionisation_energy": 7.32, "electron_affinity": 4.74}, "bottom": {"ionisation_energy": 7.33, "electron_affinity": 4.75}, "gap": 2.58}}}, "r²SCAN+rVV10_structure": {"about": "Coordinations are Hoppe's effective ones, with their weighted bond lengths. An anion's charge is Bader's, with its hydrogens'. A face's anions are those down to 1.2 Å under its outer layer of cations.", "space_group_within_0.05_A": "Pmn2_1", "its_cut_leaves_two_like_faces": true, "the_crystal": {"coordination": 4.0, "bond_A": 1.969, "bader_charge_e": 1.27, "anions": ["2 O on 4 cations at 1.97 Å, -1.27 e"]}, "layers_of_cations_from_the_top": {"coordination": [3.4, 4.0, 4.0, 4.0, 3.4], "bond_A": [1.922, 1.969, 1.969, 1.969, 1.922], "bader_charge_e": [1.24, 1.26, 1.27, 1.26, 1.24]}, "spacings_between_them_A": [2.702, 2.78, 2.78, 2.702], "their_changes_from_the_crystal's_percent": [-3.4, -0.6, -0.6, -3.4], "each_face's_anions_and_any_foreign_ones_inside": {"top": ["1 O on 3 cations at 1.89 Å, -1.22 e", "1 O on 4 cations at 1.95 Å, -1.25 e"], "bottom": ["1 O on 3 cations at 1.89 Å, -1.22 e", "1 O on 4 cations at 1.95 Å, -1.25 e"]}, "cell_A": [[3.231, 0.0, 0.0], [0.0, 5.2, 0.0], [0.0, 0.0, 26.1]], "fractional_positions": {"O": "0.5000 0.8793 0.7322; 0.0005 0.3735 0.6955; 0.0003 0.8746 0.6261; 0.5005 0.3729 0.5884; 0.5006 0.8745 0.5186; 0.0006 0.3746 0.4814; 0.0010 0.8733 0.4116; 0.5011 0.3750 0.3739; 0.5015 0.8747 0.3045; 0.0013 0.3807 0.2678", "Zn": "0.5006 0.5308 0.7193; 0.0000 0.9953 0.7009; 0.0005 0.4977 0.6223; 0.5003 0.9922 0.5908; 0.5006 0.4953 0.5167; 0.0005 0.9953 0.4833; 0.0011 0.4926 0.4092; 0.5010 0.9979 0.3777; 0.5013 0.4964 0.2992; 0.0016 0.0323 0.2808"}}, "run_times": ["a crystal's r²SCAN+rVV10 relaxation in VASP, with steps from PET-MAD (4 atoms): 283 s on 8 vCPUs (AMD EPYC).", "a search of the faces with the learned potential PET-MAD, 3 runs (20 atoms): 76 to 263 s each on 16 vCPUs (AMD EPYC, Intel Xeon).", "a film's r²SCAN+rVV10 relaxation in VASP, with steps from PET-MAD, 2 runs (20 atoms): 471 to 484 s each on 16 vCPUs (AMD EPYC).", "relaxations with the learned potential PET-MAD (20 atoms): 18 s on 8 vCPUs (AMD EPYC).", "a film's single points in VASP, in r²SCAN+rVV10, r²SCAN, PBEsol and the LDA, with Bader's charges by critic2 (20 atoms): 319 s on 16 vCPUs (AMD EPYC).", "a film's one-shot HSE06 single point in VASP, after one in r²SCAN+rVV10 (20 atoms): 450 s on 16 vCPUs (Intel Xeon).", "a crystal's single points in VASP, in r²SCAN+rVV10, r²SCAN, PBEsol and the LDA, with Bader's charges by critic2, 2 runs (4 atoms): 141 to 258 s each on 8 vCPUs (AMD EPYC).", "a crystal's one-shot HSE06 single point in VASP, after one in r²SCAN+rVV10, 2 runs (4 atoms): 348 to 370 s each on 8 vCPUs (AMD EPYC)."]}